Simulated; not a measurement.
{"formula": "LiFePO4", "space_group": "Pnma", "property": "the band gap in LAK, TASK, mTASK or HLE17, semilocal stand-ins for a hybrid", "method": {"name": "a meta-GGA made for gaps, starting from the crystal as relaxed in r²SCAN+U (U = 2.5 eV on Fe)", "program": "VASP 6.6.1", "settings": {"functional": "HLE17"}, "run_in": "HLE17", "in_general": "Each meta-GGA is self-consistent on the ground state's structure and magnetic order, without spin–orbit coupling. In our tests against measured gaps, mean errors for s–p semiconductors and wide-gap insulators were: TASK +0.1 and −0.5 eV, mTASK +0.4 and +0.5, LAK −0.2 and −2.4, HLE17 −0.3 and −1.7, and r²SCAN −0.6 and −2.5. All were low for oxides with empty d shells, and TASK averaged −0.7 in oxides and fluorides. VASP gives the levels, and our own scripts find the band edges. Any check in GPAW calls Libxc through a wrapper of our own for LAK and HLE17, and makes some of its PAW files afresh.", "caveats": ["HLE17's authors scaled its exchange and correlation empirically, partly to match semiconductors' measured band gaps, and this crystal may have been among those used."]}, "structure": {"cell": {"a": 10.317, "b": 6.009, "c": 4.688}, "sites": [["Li", "4a", 0, 0, 0], ["Fe", "4c", 0.2186, 0.25, 0.4716], ["P", "4c", 0.4063, 0.25, 0.9169], ["O", "4c", 0.044, 0.25, 0.7102], ["O", "4c", 0.4051, 0.25, 0.2419], ["O", "8d", 0.1651, 0.5462, 0.2843]], "relaxed_in": "r²SCAN+U (U = 2.5 eV on Fe)", "starting_structure": "a measured one from the Crystallography Open Database"}, "values": {"band_gap_in_HLE17_in_eV": 1.71, "excess_of_the_least_direct_gap_over_the_band_gap_in_HLE17_in_eV": 0.01}, "notes_on_the_results": {"notes": ["Band gap in HLE17, by VASP, on the structure and in the magnetic order that r²SCAN+U gave: 1.71 eV, indirect, from the zone-boundary point k = (0, 0.5, 0.5) to a point near k = (0, 0, 0.33). The least direct gap is 1.72 eV, at the zone-boundary point k = (0, 0, 0.5). It has no U, but was started by a run in r²SCAN with one, in the ground state's filling of the d orbitals, and kept that filling. Here k is in the reciprocal axes of the conventional cell.", "Band gap in r²SCAN+U itself, by our DFT code in the ground state: 3.43 eV, indirect, from the zone-boundary point k = (0, 0.5, 0.5) to Γ.", "Moments within atomic spheres in HLE17: Fe 3.48 μB (r²SCAN+U has 3.46)."]}, "run_times": {"this_calculation": ["VASP, HLE17 ground state and band-edge search, including its r²SCAN+U start (28 atoms, 36 k-points, spin-polarised): 40 min on 16 vCPUs (Intel Xeon)."]}}